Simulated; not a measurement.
{"formula": "CaAgSbTe3", "space_group": "P2_1/m", "property": "point defect", "of": {"defect": "N on Te's site", "site": ["Te", "2e", 0.5792, 0.25, 0.3379]}, "method": {"name": "DD-RSH-CAM supercell at one k-point, with the atoms held where r²SCAN+rVV10 left them after a search in PBEsol, and corrected for its size", "program": "VASP 6.6.1, with our DFT code for the band gap and the permittivities, and pydefect 0.10.1 for the correction", "known_error": "Four deep acceptors' levels were 0.4 to 1.2 eV deeper than measured."}, "notes": ["Charges from +3 to −1 were calculated, in a supercell of 48 atoms whose images lie 11.6 Å apart. There, at one mean-value k-point, away from Γ, VASP relaxed 19 defect structures with PBEsol, and then, with r²SCAN+rVV10, the best at each charge that the defect held. A relaxation stops, often at its first step in the second functional, once it is predicted to gain under 4 meV more in the first or 8 meV in the second, and that gain is counted. One that runs out of steps may have up to 50 meV left. The size correction (after Kumagai and Oba) uses a static permittivity of 28 to 100 by axis. Of three sites it is on the one that is lowest at a charge of −1, by 0.45 and 0.56 eV in PBEsol. Its other charges were started only there, and on another site its levels may differ.", "Only the nearest neighbours are listed, so longer bonds may be left out.", "A shallow level's depth isn't the hybrid's own, since the model takes its mass and permittivity from the study in r²SCAN.", "The remaining notes are on the crystal's structure and ground state.", "r²SCAN+rVV10 puts Cu's and Ag's filled d levels too high, so such a compound's gap is typically 0.6 to 1.1 eV too narrow, and can close.", "With spin–orbit coupling a gap in r²SCAN+rVV10 is usually too narrow, so it needn't be nearer the real one than the gap without."], "caution": "Some of these results are doubtful; see the notes after them.", "values": {"host_band_gap_eV": 1.23, "stable_charges": [0, -1], "transition_levels": [{"charges": "0/-1", "above_valence_band_eV": 0.0, "below_conduction_band_eV": 1.23, "kind": "shallow acceptor"}]}, "structure": {"cell": {"a": 8.771, "b": 4.334, "c": 9.632, "beta": 102}, "sites": [["Ag", "2e", 0.0758, 0.25, 0.0797], ["Ca", "2e", 0.1802, 0.25, 0.7575], ["Sb", "2e", 0.6698, 0.25, 0.6532], ["Te", "2e", 0.0972, 0.25, 0.3831], ["Te", "2e", 0.5792, 0.25, 0.3379], ["Te", "2e", 0.7372, 0.25, 0.9901]], "relaxed_in": "r²SCAN+rVV10", "starting_structure": "a calculated one from the Alexandria database"}, "ground_state": {"method": "r²SCAN+rVV10", "program": "our DFT code", "energy_above_hull_meV_per_atom": 73, "magnetic_order": "none"}, "notes_on_the_results": {"notes": ["VASP then ran DD-RSH-CAM on two of the defect's structures and on the perfect cell, with the atoms held. Those are the states that were stable in r²SCAN or might become so, and the hybrid hasn't tested any other charge. The valence-band top is the perfect cell's highest level, moved by r²SCAN's step from its k-point to the true top, and the gap of 1.2 eV is DD-RSH-CAM's by our DFT code. These values leave out spin–orbit coupling, which narrows the ground state's gap by 0.22 eV. DD-RSH-CAM's share of exact exchange falls from 100% at short range to 7% at long range, which is the inverse of the crystal's electronic permittivity, and is half way between at 0.4 Å.", "As the Fermi level rises through the gap, the defect's charge goes from 0 to −1. (0/−1) is shallow: no deeper state of its hole was found, and a hydrogen-like model with a calculated band mass of 0.52 free-electron masses binds it by under 0.01 eV. No positive state was found to be stable in the gap.", "Counting from the valence-band top, the study from r²SCAN+rVV10's energies, in HSE06's gap of 1.2 eV, has (0/−1) shallow, under 0.01 eV from the valence-band top by a hydrogen-like model.", "At a charge of −1, it has 3 Sb at 2.14 Å, where Te had 3 Sb at 2.97 to 3.09 Å and 2 Ca at 3.29 Å (of which 2 Ca are now 4.21 Å away), and lies 1.0 Å off the site.", "In DD-RSH-CAM some of the charge is in a band at a charge of 0, so that state is left out.", "These further numbers aren't settled. A state at a charge of 0 isn't counted, since some of the charge is in a band. If it is counted, then by DD-RSH-CAM's own states, at 0 and −1, (0/−1) lies 0.10 eV inside the valence band. The energy of so spread a hole depends on the cell. At its one k-point, the perfect crystal's highest filled level lies 0.27 eV below the valence-band top, and the hole gains up to 0.12 eV by exchange with itself."]}, "run_times": {"this_property": ["Our DFT code, r²SCAN DFPT permittivity and Born charges with their ground state (12 atoms, 72 k-points, 216-point k-mesh for the density and further k-points of its own for the field's response): 3.5 min on 16 vCPUs (AMD EPYC).", "Our DFT code, RPA@r²SCAN dielectric matrix at one q-point with its ground state (12 atoms, 2 k-points, 1,494 empty bands, 150 eV screening cutoff): 27 s on 16 vCPUs (AMD EPYC).", "Our DFT code, DD-RSH-CAM single point, 2 runs (12 atoms, 48 k-points): 3.8 to 4.2 min each on 16 vCPUs (Intel Xeon).", "Our DFT code, DD-RSH-CAM's screened stand-in single point with band energies (12 atoms, 48 k-points, bands at 4 k-points): 2.8 min on 16 vCPUs (AMD EPYC).", "Our DFT code, r²SCAN single point, 2 runs (12 atoms): 12 s (30 k-points) and 23 s (120 k-points) on 4 vCPUs (AMD EPYC).", "Our DFT code, r²SCAN single point with band energies (12 atoms, 72 k-points, bands at 92 k-points): 21 s on 16 vCPUs (AMD EPYC).", "Our DFT code, r²SCAN single point with band energies, 3 runs (12 atoms): from 26 s (72 k-points, bands at 21 k-points) to 33 s (70 k-points, bands at 4 k-points) on 4 vCPUs, summing to 88 s.", "Our DFT code, HSE06 single point with band energies (12 atoms, 48 k-points, bands at 4 k-points): 3.1 min on 16 vCPUs (AMD EPYC).", "Our DFT code, HSE06 single point (12 atoms, 48 k-points): 1.9 min on 16 vCPUs (AMD EPYC).", "Our DFT code, r²SCAN DFPT Γ-point phonons, permittivity and Born charges with their ground state (12 atoms, 72 k-points, 216-point k-mesh for the density and further k-points of its own for the field's response): 8.4 min on 16 vCPUs (Intel Xeon).", "pydefect, finite-size charge corrections, 21 runs: 2 to 4 s each on 4 vCPUs, summing to 54 s.", "Its runs, timed or not, include those on the perfect crystal, and the semilocal search for the defect's structures."]}}